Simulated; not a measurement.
{"step": "Ru(CH2C(CH)CH2)* → Ru* + CH2C(CH)CH2*", "face": "CsCl-type RuSi(110)", "about": "Part of a network of reactions for the thermal atomic layer deposition of RuSi on itself. The slab was cut from the crystal at rev-vdW-DF2's lattice (a = 2.931 Å), and is 6.3 Å thick, with its lowest 50% of atoms held and Ru and Si outermost. In rev-vdW-DF2 it had the lowest surface energy of 8 endings of 5 low-index faces that aren't polar, each in its smallest cell, at chemical potentials midway between those of the film's equilibria with its two neighbouring solids. In rev-vdW-DF2's tests of this slab with Cl, CO and an adatom, a finer k-mesh than the energies' moved an energy of adsorption by up to 0.03 eV (1.5%), a wider cell (where the site was the same) by 0.02 eV (1.1%), and more held layers by 0.04 eV (2.2%), where the percentages are of those energies' mean size. The film is taken to be this form of the crystal, though it may grow in another, or be amorphous.", "method": "Plane-wave PAW DFT in our DFT code. rev-vdW-DF2 made the structures and vibrations, from starts that learned potentials proposed, and r²SCAN+rVV10, optB88-vdW and RPBE are single points on those structures. optB88-vdW is close kin to rev-vdW-DF2, so their agreement shows little, and RPBE has no dispersion, so it binds large fragments too weakly. A star marks what is adsorbed. Each fragment is alone in its cell on a clean face, where a film that grows is crowded and rough. Energies are electronic, with no zero-point energy unless they say so. The slab is Ru32Si32, with its lowest 32 atoms held, in a cell of 0.97 nm² by 25 Å, with a dipole correction. Its k-mesh is 2×2 shifted for structures and 3×3 for energies, which are extrapolated from a Gaussian smearing of 0.2 eV. Each energy had a search for lower electronic states. rev-vdW-DF2's also tested for a magnet, and the other methods have spin only where it found one. Wavenumbers are with the slab held still, so by the reduced mass the stretch of a bond to one of its atoms is too low, by up to about half where that atom is much the lighter. Reactants and products are each at their lowest found, and apart, from runs that aren't among those timed here. Atoms count as bonded within 1.22 times the sum of their covalent radii plus 0.1 Å, and hollows of different stacking aren't told apart.", "search": "The learned potential PET-MAD began 32 scans, and refined the lowest, which it also tried at 24 other places. Another learned potential climbed from 32 copies of the lowest tops. DFT tried 3 of the lowest paths, and a lower one may exist. Moves between sites and conformers are taken to be faster than the step. One calculator jumped between all these structures, which is the likely cause of any warning on its trajectory's energy.", "known_errors": ["Against 15 barriers of small molecules on Ru, Rh, Ir and NiAl, derived from measurements (three are those of functionals that match molecular beams, one of them RPBE), the mean absolute error was 0.41 eV (46% of the mean size) in rev-vdW-DF2, 0.50 (55%) in r²SCAN+rVV10, 0.35 (39%) in optB88-vdW and 0.16 (18%) in RPBE. On average rev-vdW-DF2 put the 7 from the gas 0.56 eV (77%) too low, the 5 splittings on the surface 0.29 eV (31%) too low and the 3 recombinations 0.28 eV (22%) too high. In rev-vdW-DF2, 29 differences between them of over 0.2 eV (0.87 on average) were 58% off, and 86% had the right sign. So rev-vdW-DF2 missed our pass mark (0.2 eV and 25%, with differences under 50% off and 85% right in sign). RPBE met it. Trends between faces are barely tested. No measured case had a halogen, a precursor or a large ligand, or was on Mo or a silicide.", "In all 26 whole reactions that were checked against tabulated enthalpies (of metal halides, carbonyls and RuO₄), all four methods put the way from the gaseous precursor to the film too far uphill, by a mean 1.6 to 1.9 eV a molecule (47% to 57% of the mean size). Their spread doesn't show this error, and how it's shared among the steps is unknown.", "A random 162 steps were searched again on PET-MAD alone, about three times as hard and from another seed. In rev-vdW-DF2 its top was over 0.1 eV lower (about 14% of a typical barrier) in 24, and that much higher in 11. Only 10 of the lower ones were converged saddles that lead to the products, and those were at most 0.5 eV lower.", "As a test of the program alone, VASP made r²SCAN+rVV10 single points on the same structures for 1099 steps of smaller fragments without spin. Its barriers differed from our DFT code's by a mean 0.004 eV (0.6% of their mean size), and by at most 0.03."], "outcome": "The top is a saddle that was converged on DFT's forces, with a negative curvature along its mode. DFT relaxations from its two sides gave the structures before and after it. Those could stop at 0.05 eV/Å, so either may be a shelf and no true minimum.", "top_above_the_reactants_eV": {"rev-vdW-DF2": 1.56, "r²SCAN+rVV10": 1.41, "optB88-vdW": 1.47, "RPBE": 1.8, "range": "0.39 eV, 25% of their mean size (0.15 eV without RPBE)"}, "reaction_energy_eV": {"rev-vdW-DF2": 1.15, "r²SCAN+rVV10": 1.02, "optB88-vdW": 1.11, "RPBE": 1.23, "range": "0.21 eV, 19% of their mean size (0.13 eV without RPBE)", "signs": "agree"}, "rates": {"about": "By transition-state theory, at kT/h over the highest in free energy of the top and the two sides, with no tunnelling, diffusion or count of equivalent paths. Where two fragments meet, a constant is per site, and is to be multiplied by both coverages. The adsorbate's atoms vibrate harmonically on a rigid slab, with imaginary modes and those under 50 cm⁻¹ raised to that, which understates the entropy of what is loosely bound.", "°C": [200, 300, 400], "forward": {"rev-vdW-DF2_zero_point_change_to_the_top_eV": -0.06, "rev-vdW-DF2_prefactor_over_the_top_at_300_°C_per_s": "5.3e+12", "log10_rate_constant_per_s": {"rev-vdW-DF2": [-3.3, -0.5, 1.5], "r²SCAN+rVV10": [-1.7, 0.8, 2.6], "optB88-vdW": [-2.4, 0.3, 2.2], "RPBE": [-5.9, -2.6, -0.3], "range": [4.2, 3.4, 2.9], "range_without_RPBE": [1.6, 1.3, 1.1]}}, "backward": {"rev-vdW-DF2_zero_point_change_to_the_top_eV": -0.09, "rev-vdW-DF2_prefactor_over_the_top_at_300_°C_per_s": "4.1e+12", "log10_rate_constant_per_s": {"rev-vdW-DF2": [9.1, 9.8, 10.2], "r²SCAN+rVV10": [9.3, 9.9, 10.4], "optB88-vdW": [9.6, 10.2, 10.6], "RPBE": [7.4, 8.3, 9.0], "range": [2.2, 1.9, 1.6], "range_without_RPBE": [0.5, 0.4, 0.4]}}}, "in_rev-vdW-DF2": {"apart": {"Ru(CH2C(CH)CH2)*": "Ru to 2 Ru and 2 Si; C to 1 Ru (×2)", "Ru*": "Ru to 2 Ru and 2 Si", "CH2C(CH)CH2*": "C to 1 Ru and 1 Si; C to 1 Ru (×3)"}, "along_the_path": {"before": {"eV_against_the_top_on_the_structures_mesh": -0.26, "parting_Ru1–C8_Å": 2.14, "bonded": "Ru to 2 Ru and 2 Si; C to 1 Ru and 1 Si; C to 1 Ru; C to 1 Si"}, "top": {"eV_against_the_top_on_the_structures_mesh": 0.0, "parting_Ru1–C8_Å": 2.47, "bonded": "Ru to 2 Ru and 2 Si; C to 2 Ru and 1 Si; C to 1 Ru; C to 1 Si"}, "after": {"eV_against_the_top_on_the_structures_mesh": -0.22, "parting_Ru1–C8_Å": 3.31, "bonded": "Ru to 2 Ru and 2 Si; C to 2 Ru and 1 Si; C to 1 Ru (×2); C to 1 Si"}}, "at_the_top": {"bonds_to_the_slab_Å": {"Ru1–Si(s)": [2.21, 2.4], "Ru1–Ru(s)": [2.43, 3.04], "C2–Si(s)": [1.88], "C2–Ru(s)": [2.19, 2.49], "C4–Ru(s)": [2.26], "C5–Si(s)": [1.97]}, "own_bonds_Å": {"C2–C4": 1.46, "C4–C5": 1.5, "Ru1–C8": 2.47, "C4–C8": 1.44}, "bader_charge_e": -2.0, "bader_charges_e": {"Ru1": -0.45, "C2": -0.88, "C4": -0.05, "C5": -0.55, "C8": -0.19}, "work_function_eV": {"clean": 5.14, "with_it": 4.32}, "d_band_centre_of_the_bonded_atoms_when_clean_eV": -1.33, "moment_of_the_cell_μB": 0.81, "largest_move_of_a_slab_atom_Å": 0.47, "wavenumbers_cm-1": "135i 132 145 164 195 200 265 394 410 467 547 596 636 678 718 809 846 981 1026 1042 1104 1251 1280 1386 1398 2669 2889 2946 3006 3070", "structure_Å": "Ru1 0.00 0.00 1.54; C2 0.03 4.50 1.31; H3 0.96 4.90 1.81; C4 -0.58 3.36 1.97; C5 -2.08 3.30 2.01; H6 -2.46 2.46 2.61; H7 -2.53 4.24 2.37; C8 0.17 2.26 2.51; H9 -0.35 1.65 3.27; H10 1.24 2.42 2.70; Si(s) 1.33 0.60 -0.12; Si(s) -0.78 -1.98 0.44; Ru(s) 1.80 -1.80 -0.12; Ru(s) -1.65 0.54 -0.16; Si(s) -0.88 5.49 0.01; Ru(s) 0.28 2.80 -0.04; Ru(s) 1.94 5.22 -0.11; Si(s) -2.48 2.90 0.13"}}, "run_times": ["a search for a fragment's poses with the learned potential PET-MAD (74 atoms): 771 s on 16 vCPUs (AMD EPYC).", "a search for a step's saddles with the learned potential PET-MAD (74 atoms): 1,186 s on 16 vCPUs (AMD EPYC).", "rev-vdW-DF2 search for a saddle and its ends in our DFT code, with the learned potential PET-MAD choosing the steps, 2 runs (74 atoms): 680 to 932 s each on 16 vCPUs (AMD EPYC).", "rev-vdW-DF2 relaxation of a slab in our DFT code (64 atoms): 22 s on 16 vCPUs (AMD EPYC).", "rev-vdW-DF2 single point on a slab in our DFT code, with a search for lower electronic states, 3 runs (64 to 74 atoms): 13 to 220 s each on 16 vCPUs (AMD EPYC).", "r²SCAN+rVV10 single point on a slab in our DFT code, with a search for lower electronic states, 2 runs (64 to 74 atoms): 79 to 476 s each on 16 vCPUs (AMD EPYC).", "optB88-vdW single point on a slab in our DFT code, with a search for lower electronic states, 2 runs (64 to 74 atoms): 22 to 157 s each on 16 vCPUs (AMD EPYC).", "RPBE single point on a slab in our DFT code, with a search for lower electronic states, 2 runs (64 to 74 atoms): 19 to 133 s each on 16 vCPUs (AMD EPYC).", "searches for saddles and their ends with a learned potential, and not DFT (74 atoms): 26 s on one shared H100.", "rev-vdW-DF2 force constants of an adsorbate by finite differences in our DFT code, 2 runs (74 atoms): 505 to 575 s each on 16 vCPUs (AMD EPYC)."]}